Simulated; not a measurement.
{"formula": "NaP", "space_group": "P2_12_12_1", "property": "point defect", "of": {"defect": "Ge on P's site", "site": ["P", "4a", 0.1543, 0.1798, 0.1166]}, "method": {"name": "DD-RSH-CAM supercell at one k-point, with the atoms held where r²SCAN left them after a search in PBEsol, and corrected for its size", "program": "VASP 6.6.1, with our DFT code for the band gap and the permittivities, and pydefect 0.10.1 for the correction", "known_error": "Four deep acceptors' levels were 0.4 to 1.2 eV deeper than measured."}, "notes": ["VASP then ran DD-RSH-CAM on four of the defect's structures and on the perfect cell, with the atoms held. Those are the states that were stable in r²SCAN or might become so, and the hybrid hasn't tested any other charge. The valence-band top is the perfect cell's highest level, moved by r²SCAN's step from its k-point to the true top, and the gap of 1.8 eV is DD-RSH-CAM's by our DFT code. DD-RSH-CAM's share of exact exchange falls from 100% at short range to 14% at long range, which is the inverse of the crystal's electronic permittivity, and is half way between at 0.4 Å.", "Only the nearest neighbours are listed, so longer bonds may be left out.", "The remaining notes are on the crystal's structure and ground state.", "The gap in r²SCAN is typically 20 to 30% too narrow, by our tests."], "caution": "Some of these results are doubtful; see the notes after them.", "structure": {"cell": {"a": 5.605, "b": 6.02, "c": 10.084}, "sites": [["Na", "4a", 0.1149, 0.1125, 0.4185], ["Na", "4a", 0.1557, 0.3349, 0.7843], ["P", "4a", 0.1121, 0.5566, 0.5338], ["P", "4a", 0.1543, 0.1798, 0.1166]], "relaxed_in": "r²SCAN", "starting_structure": "a measured one from the Crystallography Open Database"}, "values": {"host_band_gap_eV": 1.8, "stable_charges": [1, 0, -1], "transition_levels": [{"charges": "+1/0", "above_valence_band_eV": 0.34, "below_conduction_band_eV": 1.46}, {"charges": "0/-1", "above_valence_band_eV": 0.77, "below_conduction_band_eV": 1.02}]}, "ground_state": {"method": "r²SCAN", "program": "our DFT code", "energy_above_hull_meV_per_atom": 0, "magnetic_order": "none"}, "notes_on_the_results": {"notes": ["Charges from +1 to −1 were calculated, in a supercell of 64 atoms whose images lie 11.7 Å apart. There, at one mean-value k-point, away from Γ, VASP relaxed ten defect structures with PBEsol, and then, with r²SCAN, the best at each charge that the defect held. A relaxation stops, often at its first step in the second functional, once it is predicted to gain under 4 meV more in the first or 8 meV in the second, and that gain is counted. One that runs out of steps may have up to 50 meV left. The size correction (after Kumagai and Oba) uses a static permittivity of 10.4 to 14.3 by axis. Of two sites it is on the one that is lowest at a charge of −1, by 0.14 eV in PBEsol. Its other charges were started only there, and on another site its levels may differ.", "As the Fermi level rises through the gap, the defect's charge goes from +1 to 0, then −1. (+1/0) lies 0.34 eV above the valence-band top and 1.46 eV below the conduction-band bottom. (0/−1) lies 0.77 eV above the valence-band top and 1.02 eV below the conduction-band bottom.", "Counting from the valence-band top, the study from r²SCAN's energies, in HSE06's gap of 1.6 eV, has (+1/0) at 0.09 eV; (0/−1) at 0.65 eV. That puts (+1/0) 1.46 eV and (0/−1) 0.90 eV below HSE06's conduction-band bottom.", "At a charge of −1, it has 2 P at 2.42 Å, where P had 2 P at 2.22 to 2.25 Å. At a charge of 0, with one unpaired electron and 65% of the atoms' spin on one Ge, it has 2 P at 2.39 Å, where P had 2 P at 2.22 to 2.25 Å. At a charge of +1, it has 3 P at 2.39 to 2.59 Å, where P had 2 P at 2.22 to 2.25 Å, and lies 0.5 Å off the site, and one P atom has moved 0.9 Å towards the defect's site.", "Another form of this crystal is 4 meV per atom lower, so this one may be unstable to a distortion that this supercell can't hold."]}, "run_times": {"this_property": ["Our DFT code, r²SCAN DFPT permittivity and Born charges with their ground state (16 atoms, 64 k-points, further k-points of its own for the field's response): 32 s on 16 vCPUs (AMD EPYC).", "Our DFT code, RPA@r²SCAN dielectric matrix at one q-point with its ground state (16 atoms, 2 k-points, 1,419 empty bands, 150 eV screening cutoff): 37 s on 16 vCPUs (AMD EPYC).", "Our DFT code, DD-RSH-CAM single point (16 atoms, 75 k-points): 3.0 min on 16 vCPUs (AMD EPYC).", "Our DFT code, r²SCAN single point (16 atoms, 36 k-points): 12 s on 4 vCPUs (AMD EPYC).", "Our DFT code, HSE06 single point (16 atoms, 75 k-points): 2.2 min on 16 vCPUs (AMD EPYC).", "Our DFT code, r²SCAN single point with band energies (16 atoms, 75 k-points, bands at 4 k-points): 16 s on 4 vCPUs (AMD EPYC).", "Our DFT code, r²SCAN DFPT Γ-point phonons, permittivity and Born charges with their ground state (16 atoms, 64 k-points, further k-points of its own for the field's response): 80 s on 16 vCPUs (AMD EPYC).", "pydefect, finite-size charge corrections, 31 runs: 2 to 5 s each on 4 vCPUs (AMD EPYC), summing to 1.7 min.", "Its runs, timed or not, include those on the perfect crystal, and the semilocal search for the defect's structures."]}}